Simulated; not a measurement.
{"formula": "Na2CdPuSe4", "space_group": "P2/m", "property": "refractive index and optical absorption", "method": {"name": "r²SCAN+rVV10 by independent particles, moved to HSE06's gap, without excitons, local fields, phonons or spin–orbit coupling", "program": "dft", "known_error": "We have no test on magnets, and in our tests on 54 other crystals with direct gaps over 1.2 eV, it missed the refractive index measured below the gap by 3% on average."}, "notes": ["In a magnet one shift for all transitions is crude, and those within an ion's own shell, which colour many such crystals, are missing. With Pu, spin–orbit coupling could lower the edge by anything from almost nothing to about 1.2 eV, and no value from this spectrum is corrected for that. If p, d or f levels of Pu form a band edge, spin–orbit coupling mixes them, which can brighten a weak or forbidden transition, though not one that parity forbids. r²SCAN+rVV10 misplaces the f levels of Pu, so the transitions from or to them are unreliable.", "Spin–orbit coupling, which is left out, splits a partly filled f shell, and may change the gap and this spectrum markedly.", "The onsets share the error of HSE06's gap. We have no test on such magnets, and in our tests on four magnetic dioxides of actinides HSE06 missed the measured gap by 0.3 eV on average.", "The remaining notes are on the crystal's structure and ground state.", "A partly filled 5f shell has several states in r²SCAN, and a calculation can end in one that is up to 0.1 eV per atom above the lowest, with another gap and another ranking of the magnetic orders.", "r²SCAN puts the filled 5f levels of plutonium too high and the empty ones too low, so the real gap may be much wider than r²SCAN's.", "r²SCAN+rVV10 can choose the wrong magnetic order, or give one to a crystal that really has none."], "caution": "Some of these results are doubtful; see the notes after them.", "structure": {"cell": {"a": 6.961, "b": 4.124, "c": 7.3, "beta": 109.34}, "sites": [["Na", "1a", 0, 0, 0], ["Na", "1e", 0.5, 0.5, 0], ["Cd", "1f", 0, 0.5, 0.5], ["Pu", "1g", 0.5, 0, 0.5], ["Se", "2m", 0.2447, 0, 0.7276], ["Se", "2n", 0.2608, 0.5, 0.2639]], "relaxed_in": "r²SCAN+rVV10", "starting_structure": "a calculated one from the Alexandria database"}, "values": {"refractive_index_at_long_wavelengths": 2.71, "electronic_permittivity": 7.35, "refractive_index_at_589_nm": 2.65, "refractive_index_at_589_nm_by_polarisation": {"at 31° from c": 2.5, "at 12° from a": 2.72, "along b": 2.74}, "birefringence_at_long_wavelengths": 0.365, "birefringence_at_589_nm": 0.245, "abbe_number": null, "onset_of_direct_absorption_at_1_per_μm_eV": 1.26, "onset_above_band_gap_eV": 0.24, "onset_of_direct_absorption_at_10_per_μm_eV": 1.51, "direct_absorption_at_589_nm_per_μm": 8.9, "efficiency_of_an_ideal_solar_cell_0.5_μm_thick_by_direct_absorption_percent": 25.7}, "ground_state": {"method": "r²SCAN+rVV10", "program": "dft", "energy_above_hull_meV_per_atom": 27, "magnetic_order": "antiferromagnetic"}, "notes_on_the_results": {"notes": ["Every transition is moved up by 0.55 eV, which makes the least direct gap 1.11 eV, as in HSE06. The band gap in HSE06 is 1.03 eV, and without phonons nothing is absorbed between the two.", "The transition across r²SCAN+rVV10's least direct gap is forbidden or nearly so: its Kane energy 2|p|²/m is under 0.01 eV. The first transition at that point whose mean Kane energy is 1 eV or more lies 2.81 eV higher.", "The polarisations' onsets lie close together: their spread, from where one reaches 1 per μm to where all do, is 0.07 eV.", "Up to 8 eV, the mean ε₂, smoothed by 0.1 eV, has peaks of 3.8 at 1.6 eV, 6.1 at 3.8 eV and 7.5 at 6.9 eV.", "Light of 589 nm lies above the direct gap, so the index there is the real part of a complex one, which we haven't tested and which can change fast with the wavelength. The mean index rises by 0.0708 from 656 to 486 nm, for an Abbe number of 23.3, which doesn't count, since the crystal absorbs at or near those wavelengths.", "Sunlight (AM1.5G) offers 46.7 mA/cm² above the band gap of 1.03 eV, of which a film 500 nm thick on a mirror, with no reflection at its front, absorbs 38.0 by direct transitions. With only the radiative loss of a perfect absorber with that gap, a film's efficiency would be 25.7%.", "The remaining notes are on the crystal's structure and ground state.", "The ground state's moments on plutonium are the spins alone, without the orbital moments that spin–orbit coupling brings. The real moments on plutonium, and their order, may be quite different, or they may vanish."]}, "run_times": {"this_property": ["HSE06 single point with band energies, 2 runs (16 atoms, 24 k-points, bands at 7 k-points, spin-polarised): 13 to 17 min each on 16 vCPUs (Intel Xeon).", "PBEsol+U single point, 2 runs (16 atoms, 9 k-points, spin-polarised): 12 to 87 s each on 4 vCPUs (AMD EPYC).", "PBEsol+U search for the lowest filling of the orbitals (16 atoms, 9 k-points, spin-polarised, light settings): 2.4 min on 4 vCPUs (AMD EPYC).", "r²SCAN+rVV10 single point with independent-particle optics, 2 runs (16 atoms, 120 k-points, spin-polarised): 1.9 min (1 k-point for the optics, 48 empty bands) and 20 min (97 empty bands, k·p interpolation between the k-points) on 16 vCPUs (Intel Xeon).", "Together these used 14 vCPU-hours."]}}